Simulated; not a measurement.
{"step": "Mo((CH3)3CN)(N(CH3)2)* → Mo(N(CH3)2)* + (CH3)3CN*", "face": "Mo(111)", "about": "Part of a network of reactions for the thermal atomic layer deposition of Mo on itself. The slab was cut from the crystal at rev-vdW-DF2's lattice (a = 3.149 Å), and is 9.7 Å thick, with its lowest 50% of atoms held. In rev-vdW-DF2 its surface energy is 8% above that of the lowest face that was tried, (110). In rev-vdW-DF2's tests of this slab with Cl, CO and an adatom, a finer k-mesh than the energies' moved an energy of adsorption by up to 0.03 eV (1.5%), a wider cell (where the site was the same) by 0.010 eV (0.6%), and more held layers by 0.06 eV (3.7%), where the percentages are of those energies' mean size.", "method": "Plane-wave PAW DFT in our DFT code. rev-vdW-DF2 made the structures and vibrations, from starts that learned potentials proposed, and r²SCAN+rVV10, optB88-vdW and RPBE are single points on those structures. optB88-vdW is close kin to rev-vdW-DF2, so their agreement shows little, and RPBE has no dispersion, so it binds large fragments too weakly. A star marks what is adsorbed. Each fragment is alone in its cell on a clean face, where a film that grows is crowded and rough. Energies are electronic, with no zero-point energy unless they say so. The slab is Mo84, with its lowest 42 atoms held, in a cell of 1.20 nm² by 27.5 Å, with a dipole correction. Its k-mesh is 2×2 shifted for structures and 3×3 shifted for energies, which are extrapolated from a Gaussian smearing of 0.2 eV. Each energy had a search for lower electronic states. rev-vdW-DF2's also tested for a magnet, and the other methods have spin only where it found one. Wavenumbers are with the slab held still, so by the reduced mass the stretch of a bond to one of its atoms is too low, by up to about half where that atom is much the lighter. Reactants and products are each at their lowest found, and apart, from runs that aren't among those timed here. Atoms count as bonded within 1.22 times the sum of their covalent radii plus 0.1 Å, and hollows of different stacking aren't told apart.", "search": "The learned potential PET-MAD began 18 scans and 40 guesses with the bonds half made, and refined the lowest, which it also tried at 24 other places. Another learned potential climbed from 32 copies of the lowest tops. DFT tried 2 of the lowest paths, and a lower one may exist. Moves between sites and conformers are taken to be faster than the step. One calculator jumped between all these structures, which is the likely cause of any warning on its trajectory's energy.", "known_errors": ["Against 15 barriers of small molecules on Ru, Rh, Ir and NiAl, derived from measurements (three are those of functionals that match molecular beams, one of them RPBE), the mean absolute error was 0.41 eV (46% of the mean size) in rev-vdW-DF2, 0.50 (55%) in r²SCAN+rVV10, 0.35 (39%) in optB88-vdW and 0.16 (18%) in RPBE. On average rev-vdW-DF2 put the 7 from the gas 0.56 eV (77%) too low, the 5 splittings on the surface 0.29 eV (31%) too low and the 3 recombinations 0.28 eV (22%) too high. In rev-vdW-DF2, 29 differences between them of over 0.2 eV (0.87 on average) were 58% off, and 86% had the right sign. So rev-vdW-DF2 missed our pass mark (0.2 eV and 25%, with differences under 50% off and 85% right in sign). RPBE met it. Trends between faces are barely tested. No measured case had a halogen, a precursor or a large ligand, or was on Mo or a silicide.", "In all 26 whole reactions that were checked against tabulated enthalpies (of metal halides, carbonyls and RuO₄), all four methods put the way from the gaseous precursor to the film too far uphill, by a mean 1.6 to 1.9 eV a molecule (47% to 57% of the mean size). Their spread doesn't show this error, and how it's shared among the steps is unknown.", "A random 162 steps were searched again on PET-MAD alone, about three times as hard and from another seed. In rev-vdW-DF2 its top was over 0.1 eV lower (about 14% of a typical barrier) in 24, and that much higher in 11. Only 10 of the lower ones were converged saddles that lead to the products, and those were at most 0.5 eV lower.", "As a test of the program alone, VASP made r²SCAN+rVV10 single points on the same structures for 1099 steps of smaller fragments without spin. Its barriers differed from our DFT code's by a mean 0.004 eV (0.6% of their mean size), and by at most 0.03."], "outcome": "The top is a saddle that was converged on DFT's forces, with a negative curvature along its mode. DFT relaxations from its two sides gave the structures before and after it. Those could stop at 0.05 eV/Å, so either may be a shelf and no true minimum.", "reaction_energy_eV": {"rev-vdW-DF2": 0.45, "r²SCAN+rVV10": 0.49, "optB88-vdW": 0.49, "RPBE": 0.52, "range": "0.07 eV, 14% of their mean size (0.04 eV without RPBE)", "signs": "agree"}, "in_rev-vdW-DF2": {"apart": {"Mo((CH3)3CN)(N(CH3)2)*": "Mo to 7 Mo; C to 1 Mo; N to 2 Mo; N to 1 Mo", "Mo(N(CH3)2)*": "Mo to 7 Mo; N to 1 Mo", "(CH3)3CN*": "N to 4 Mo"}, "along_the_path": {"before": {"eV_against_the_top_on_the_structures_mesh": -0.46, "parting_Mo1–N15_Å": 2.08, "bonded": "Mo to 7 Mo; N to 2 Mo; C to 1 Mo; N to 1 Mo"}, "top": {"eV_against_the_top_on_the_structures_mesh": 0.0, "parting_Mo1–N15_Å": 3.08, "bonded": "Mo to 7 Mo; N to 2 Mo; N to 1 Mo"}, "after": {"eV_against_the_top_on_the_structures_mesh": -0.4, "parting_Mo1–N15_Å": 3.77, "bonded": "Mo to 7 Mo; C to 1 Mo; N to 4 Mo; N to 1 Mo"}}, "at_the_top": {"bonds_to_the_slab_Å": {"Mo1–Mo(s)": [2.47, 2.59, 2.68, 2.72, 3.01, 3.06, 3.11], "N15–Mo(s)": [2.0, 2.11], "N20–Mo(s)": [2.16]}, "own_bonds_Å": {"C2–C6": 1.54, "C6–C7": 1.54, "C6–C11": 1.54, "C6–N15": 1.48, "Mo1–N20": 2.23, "C16–N20": 1.47, "N20–C21": 1.47}, "bader_charge_e": -1.21, "bader_charges_e": {"Mo1": 0.25, "C2": 0.02, "C6": 0.37, "C7": -0.02, "C11": -0.01, "N15": -1.15, "C16": 0.28, "N20": -1.11, "C21": 0.3}, "work_function_eV": {"clean": 4.27, "with_it": 3.45}, "d_band_centre_of_the_bonded_atoms_when_clean_eV": -0.17, "largest_move_of_a_slab_atom_Å": 0.18, "wavenumbers_cm-1": "39i 61 78 85 99 106 129 133 150 190 199 212 214 228 240 269 284 303 321 343 363 394 459 476 491 545 763 868 886 891 919 936 983 1012 1014 1057 1102 1108 1126 1166 1193 1197 1292 1318 1348 1374 1395 1397 1403 1413 1417 1421 1425 1427 1437 1447 1458 2729 2779 2860 2869 2905 2923 2930 2942 2954 2963 2963 2987 2995 3007 3028"}}, "run_times": ["a search for a fragment's poses with the learned potential PET-MAD (108 atoms): 823 s on 16 vCPUs (AMD EPYC).", "a search for a step's saddles with the learned potential PET-MAD (108 atoms): 1,517 s on 16 vCPUs (Intel Xeon).", "rev-vdW-DF2 search for a saddle and its ends in our DFT code, with the learned potential PET-MAD choosing the steps (108 atoms): 7,041 s on 16 vCPUs (Intel Xeon).", "rev-vdW-DF2 relaxation of a slab in our DFT code (84 atoms): 71 s on 16 vCPUs (Intel Xeon).", "rev-vdW-DF2 single point on a slab in our DFT code, with a search for lower electronic states, 3 runs (84 to 108 atoms): 73 to 3,832 s each on 16 vCPUs (AMD EPYC, Intel Xeon).", "r²SCAN+rVV10 single point on a slab in our DFT code, with a search for lower electronic states, 2 runs (84 to 108 atoms): 220 to 274 s each on 16 vCPUs (AMD EPYC).", "optB88-vdW single point on a slab in our DFT code, with a search for lower electronic states, 2 runs (84 to 108 atoms): 70 to 104 s each on 16 vCPUs (AMD EPYC).", "RPBE single point on a slab in our DFT code, with a search for lower electronic states, 2 runs (84 to 108 atoms): 80 to 92 s each on 16 vCPUs (AMD EPYC).", "searches for saddles and their ends with a learned potential, and not DFT (108 atoms): 27 s on one shared H100.", "rev-vdW-DF2 force constants of an adsorbate by finite differences in our DFT code, 4 runs (108 atoms): 1,084 to 2,376 s each on 16 vCPUs (AMD EPYC, Intel Xeon)."]}